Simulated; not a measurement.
{"formula": "Rb2SrCaAs2", "space_group": "P-4m2", "property": "band gap", "method": {"name": "HSE06, without phonons or spin–orbit coupling, but for the values that name the coupling", "program": "dft", "known_error": "In our tests on 150 semiconductors to which it gave 1 to 4 eV, HSE06 missed the measured gap by 0.3 eV on average, and was up to about 1 eV too narrow in ionic ones."}, "values": {"band_gap_eV": 1.78, "gap_type": "indirect", "valence_top_at": "M", "conduction_bottom_at": "Γ", "least_direct_gap_eV": 1.94, "least_direct_gap_at": "Γ", "band_gap_with_spin_orbit_eV": 1.77}, "structure": {"cell": {"a": 5.263, "c": 7.928}, "sites": [["Rb", "2g", 0, 0.5, 0.3764], ["Sr", "1a", 0, 0, 0], ["Ca", "1b", 0.5, 0.5, 0], ["As", "2g", 0, 0.5, 0.8095]], "relaxed_in": "r²SCAN+rVV10", "starting_structure": "a calculated one from the Open Quantum Materials Database"}, "ground_state": {"method": "r²SCAN+rVV10", "program": "dft", "energy_above_hull_meV_per_atom": 26, "band_gap_eV": 1.55, "magnetic_order": "none"}, "notes_on_the_results": {"notes": ["The gap with spin–orbit coupling is HSE06's, less the 0.01 eV that the coupling takes from the gap in r²SCAN on this structure."]}, "run_times": {"this_property": ["HSE06 single point with band energies (6 atoms, 75 k-points, bands at 5 k-points): 15 s on 16 vCPUs (Intel Xeon).", "r²SCAN single point, 2 runs (6 atoms): 9 s (36 k-points) and 10 s (245 k-points) on 4 vCPUs (Intel Xeon).", "r²SCAN single point with band energies, 2 runs (6 atoms, 36 k-points): 6 s (bands at 6 k-points) and 10 s (bands at 40 k-points) on 4 vCPUs (Intel Xeon).", "r²SCAN+SOC single point with band energies (6 atoms, 36 k-points, with a search for the band edges over many further k-points): 21 s on 16 vCPUs (Intel Xeon).", "Together these used 12 vCPU-minutes.", "Of these, the runs added for a study of the band edges with spin–orbit coupling (methods run: r²SCAN, r²SCAN+SOC) used 7.9 vCPU-minutes.", "A calculation may also rest on runs that weren't added for it."]}}